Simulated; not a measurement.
{"formula": "KNa2Zn2F7", "space_group": "I4/mmm", "property": "electric field gradients and quadrupole couplings", "method": {"name": "r²SCAN", "program": "dft", "known_error": "In our tests on 74 crystals, 83 quadrupole couplings of various elements lay typically 10% from the measured ones, and within 25% four times in five, though small ones can be far off."}, "notes": ["The gradients are for atoms at rest. Vzz is the tensor's principal value of largest size. A coupling is the size of eQVzz/h, for the isotope's tabulated quadrupole moment Q (Stone, IAEA, INDC(NDS)-0833, 2021). A site's number counts its element's sites in the structure's order.", "The remaining notes are on the crystal's structure and ground state.", "The gap of a halide in r²SCAN is typically 25 to 35% too narrow, by our tests."], "structure": {"cell": {"a": 4.015, "c": 19.618}, "sites": [["K", "2a", 0, 0, 0], ["Na", "4e", 0, 0, 0.1852], ["Zn", "4e", 0, 0, 0.3953], ["F", "2b", 0, 0, 0.5], ["F", "4e", 0, 0, 0.2956], ["F", "8g", 0, 0.5, 0.1036]], "relaxed_in": "r²SCAN", "starting_structure": "a calculated one, made by putting other elements into a structure from the Materials Project or the Crystallography Open Database and relaxing it with the learned potential PET-OMat"}, "values": {"sites": {"K": {"Vzz_1e21_V_per_m2": 0.48, "asymmetry": 0.0, "isotope": "39K", "quadrupole_coupling_size_MHz": 0.704, "highest_NQR_line_MHz": 0.352}, "Na": {"Vzz_1e21_V_per_m2": -1.28, "asymmetry": 0.0, "Vzz_axis": "along c (towards a neighbouring F)", "isotope": "23Na", "quadrupole_coupling_size_MHz": 3.22, "highest_NQR_line_MHz": 1.61}, "Zn": {"Vzz_1e21_V_per_m2": -1.59, "asymmetry": 0.0, "isotope": "67Zn", "quadrupole_coupling_size_MHz": 4.68, "highest_NQR_line_MHz": 1.4}, "F1": {"Vzz_1e21_V_per_m2": 8.84, "asymmetry": 0.0}, "F2": {"Vzz_1e21_V_per_m2": 5.27, "asymmetry": 0.0}, "F3": {"Vzz_1e21_V_per_m2": 8.15, "asymmetry": 0.15}}}, "ground_state": {"method": "r²SCAN", "program": "dft", "energy_above_hull_meV_per_atom": 45, "magnetic_order": "none"}, "run_times": {"this_property": ["r²SCAN single point with electric field gradients (12 atoms, 243 k-points): 16 s on 4 vCPUs (Intel Xeon)."]}}